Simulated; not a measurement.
{"formula": "Ba2TiIrO6", "space_group": "Fm-3m", "property": "magnetic moments under pressure", "method": {"name": "r²SCAN, from cells of slightly less and more volume with the shape and atoms relaxed, at 0 K", "program": "The DFT code (and the DFT code for the ground state's spin–orbit coupling)", "known_error": "In our tests of r²SCAN on three strongly magnetic metals, the net moment's fall with pressure was within 12% of the measured one in two of them, but three times too small in YFe₂, and in 29 crystals whose d ln m/d ln V was 1 or more, another meta-GGA found no magnetic order in half, and typically differed by a factor of two in the rest."}, "notes": ["The values leave out spin–orbit coupling.", "The remaining notes are on the crystal's structure and ground state.", "Without a U, r²SCAN can turn an insulating oxide or halide with moments into a metal.", "The magnetic orders were compared without spin–orbit coupling, which is strong on Ir, and can change which is lowest.", "r²SCAN can give a metal moments that are too large, or that the real one lacks, and can choose the wrong order."], "caution": "The crystal's structure or ground state is in some doubt; see the notes after the results.", "structure": {"cell": {"a": 8.003}, "sites": [["Ba", "8c", 0.25, 0.25, 0.25], ["Ti", "4a", 0, 0, 0], ["Ir", "4b", 0.5, 0.5, 0.5], ["O", "24e", 0.2475, 0, 0]], "relaxed_in": "r²SCAN", "starting_structure": "a calculated one from the Alexandria database"}, "values": {"log_moment_slope_with_log_volume": null, "hydrostatic_bulk_modulus_GPa": 187}, "ground_state": {"method": "r²SCAN", "program": "The DFT code, and the DFT code for spin–orbit coupling, in r²SCAN's locally collinear form", "energy_above_hull_meV_per_atom": 10, "magnetic_order": "ferromagnetic"}, "notes_on_the_results": {"notes": ["With 2% less and more volume (steps of 0.02 in ln V), and the shape and atoms relaxed, in the same magnetic order, the pressure changes by +3.90 and −3.56 GPa, which is a bulk modulus of 187 GPa.", "The remaining notes are on the crystal's structure and ground state.", "The Ir ions lie on a symmetry axis and, by a rough count from the net moment, may have their d level partly filled. Uniform strains that split it led to no clearly lower state, but no run started from a Jahn–Teller distortion that alternates from ion to ion. So r²SCAN could have missed a gap that needs such a distortion, or an order of the orbitals or charges.", "Spin–orbit coupling takes the ground state's largest spin moment from 0.44 to 0.22 μB.", "The run with the coupling was started afresh, and also from larger moments. The starts ended within 0.1 meV per atom of each other, and the first is given.", "With spin–orbit coupling, Ir's spin density can point many ways within each atom, and r²SCAN has no unique form for that. The run with it takes the locally collinear form, which follows the spin's direction at each point. The gap and Ir's spin can depend strongly on that choice, and on the code. The projected form, which is the DFT code's default and takes only the spin along one axis, tends to give narrower gaps, and the multicollinear form wider ones. None is known to be the most accurate."]}, "run_times": {"this_property": ["r²SCAN relaxation in a fixed cell, 3 runs (10 atoms, 9×9×9 k-mesh, spin-polarised): from 10 s (1 step) to 11 s (3 steps) on 16 vCPUs (AMD EPYC), summing to 32 s."]}}